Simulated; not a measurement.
{"formula": "LiYbW2O8", "space_group": "P2/c", "property": "relaxed structure and ground state", "method": {"name": "BLYP", "program": "dft", "in_general": "The crystal is relaxed with density functional theory in a plane-wave PAW code, using BLYP, a GGA functional, with spin. DFT starts from a learned potential's guess (PET-MAD or PET-OMat) where that lies near the starting structure, and from the starting structure too where the guess goes far. A few collinear magnetic orders are tried wherever a moment survives, and the relaxation keeps the starting symmetry unless such an order lowers it. All this is at 0 K, for perfectly ordered crystals, without zero-point energy, spin–orbit coupling, a Hubbard U or long-range dispersion forces."}, "notes": ["Yb's 4f electrons are in the valence. Functionals often place such levels poorly, and we haven't tested BLYP on them."], "caution": "Some of these results are doubtful; see the notes after them.", "structure": {"cell": {"a": 5.03, "b": 6.155, "c": 11.105, "beta": 115.56}, "sites": [["Li", "2e", 0, 0.2573, 0.25], ["Yb", "2f", 0.5, 0.8319, 0.25], ["W", "4g", 0.2646, 0.325, 0.0167], ["O", "4g", 0.1621, 0.395, 0.5979], ["O", "4g", 0.2282, 0.1345, 0.1322], ["O", "4g", 0.282, 0.1517, 0.8883], ["O", "4g", 0.3436, 0.4023, 0.3901]], "relaxed_in": "BLYP", "starting_structure": "a calculated one from the Materials Project", "before_relaxation": {"space_group": "P2/c", "cell": {"a": 5.073, "b": 6.027, "c": 11.146, "beta": 114.66}, "sites": [["Li", "2e", 0, 0.2273, 0.25], ["Yb", "2f", 0.5, 0.8395, 0.25], ["W", "4g", 0.2564, 0.3289, 0.0113], ["O", "4g", 0.1605, 0.3855, 0.5946], ["O", "4g", 0.2283, 0.1484, 0.1357], ["O", "4g", 0.2799, 0.1316, 0.8921], ["O", "4g", 0.3359, 0.4095, 0.3931]]}}, "values": {"volume_Å3_per_atom": 12.92, "density_g_per_cm3": 7.23, "formation_energy_eV_per_atom": -2.558, "band_gap_eV": 0.11, "least_direct_gap_eV": 0.13, "magnetic_order": "antiferromagnetic", "net_spin_moment_μB_per_formula_unit": 0.0, "largest_atomic_spin_moment_μB": 0.82}, "notes_on_the_results": {"notes": ["Relaxed LiYbW₂O₈: space group P2/c, 24 atoms in the primitive cell, 12.92 Å³ per atom, 7.23 g/cm³", "Neighbours: Li has 4 O (2 at 1.97 and 2 at 2.21 Å, the nearest two 126° apart) [LiO₄, with angles of 97, 101, 126 and 140°]. Yb has 6 O (2 at 2.24, 2 at 2.28 and 2 at 2.35 Å) [YbO₆ octahedron, angles 75 to 105°]. W has 6 O at 1.80 to 2.33 Å [WO₆ octahedron, uneven bonds, angles 73 to 103°]. O1 has 2 W at 2.01 and 2.11 Å and 1 Yb at 2.28 Å. O2 has 1 W at 1.80 Å, 1 Li at 2.21 Å and 1 Yb at 2.35 Å. O3 has 1 W at 1.81 Å and 1 Yb at 2.24 Å. O4 has 2 W at 1.85 and 2.33 Å and 1 Li at 1.97 Å. The shortest W–W distance is 3.32 Å, Li–W 3.41 Å, Li–Yb 3.63 Å and Yb–W 3.76 Å.", "DFT ends in this structure both from the starting structure and from a learned potential's guess.", "Formation energy: −2.558 eV per atom, from bcc Li (space group Im-3m), fcc Yb (space group Fm-3m), bcc W (space group Im-3m) and O₂ molecules.", "Magnetism: undecided, since the states that were compared may fill their orbitals differently. The results here are for the one that ends lowest, which is antiferromagnetic, with no net moment. Spins are parallel out to 5.03 Å, and opposed in all of the Yb–Yb pairs at 5.93 Å and in all at 6.03 Å. The spins form (010) layers 2.1 to 4.1 Å apart, two up and two down. The moments within atomic spheres, whose radii are about 0.4 of each atom's shortest bond and so grow with it, are Yb ±0.82 μB.", "This is the lowest state found from 13 collinear starts. On the structure relaxed from parallel spins, rougher runs with fewer k-points give the states these energies in meV per Yb, by the share of Yb–Yb pairs that are opposed: this order (none at 5.04 Å, all at 5.93 Å and all at 6.12 Å), −18.4; parallel with another filling of the orbitals, −16.9; none at 5.04 Å, all at 5.93 Å and none at 6.12 Å, −16.8; all at 5.04 Å, all at 5.93 Å and all at 6.12 Å, −13.3; parallel, 0. With each relaxed and with the full k-points, this state lies 24 meV per Yb below the state that is the list's zero. The list leaves out further states, from −11.2 up.", "In our runs on such 4f spins, the parallel order and the best opposed one mostly lie within a few meV, so a difference this large probably comes from another filling of the 4f orbitals. It isn't counted as a coupling of the spins, and the order is in doubt.", "Band gap (BLYP): 0.11 eV, indirect. The least direct gap is 0.13 eV. That is in the zone of the magnetic cell, which is twice as large as the crystal's primitive cell and folds its bands."], "on_the_method": {"caveats": ["In our runs on such 4f spins, the parallel order and the best opposed one mostly lie within a few meV, so a difference this large probably comes from another filling of the 4f orbitals. It isn't counted as a coupling of the spins, and the order is in doubt."]}}, "run_times": {"this_calculation": ["The learned potential PET-MAD, first guess at the structure, which DFT may not use (24 atoms): 14 s on 4 vCPUs (Intel Xeon).", "BLYP single point, 3 runs (24 atoms): from 10 s (72 k-points, light settings) to 6.3 min (36 k-points, spin-polarised) on 4 vCPUs (AMD EPYC), summing to 7.1 min.", "BLYP single point, 20 runs (spin-polarised): from 11 s (24 atoms, 72 k-points, light settings) to 4.9 min (48 atoms, 64 k-points) on 16 vCPUs, summing to 19 min.", "BLYP relaxation, 6 runs (spin-polarised): from 40 s (24 atoms, 120 k-points, 2 steps) to 6.3 min (48 atoms, 36 k-points, 7 steps) on 16 vCPUs (AMD EPYC), summing to 14 min.", "BLYP single point with band energies, 2 runs (48 atoms, 64 k-points, spin-polarised): 68 s (bands at 25 k-points) and 4.2 min (bands at 90 k-points) on 16 vCPUs (AMD EPYC).", "Together these used 11 vCPU-hours."]}}